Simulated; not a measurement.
{"formula": "MnRh3Zn3", "space_group": "R-3m", "property": "plasma frequency and Fermi velocity", "method": {"name": "r²SCAN", "program": "The DFT code and BoltzTraP2 26.3.1", "known_error": "In our tests on 28 metals, its plasma frequencies missed the measured ones by 13% in the median and were mostly too high, most of all in the magnets Fe and FeSn, at 1.7 and 2.6 times the measured."}, "notes": ["BoltzTraP2 interpolated the bands from 580 irreducible k-points. The sums over the Fermi surface are at 300 K, without spin–orbit coupling. The plasma frequency is Drude's, unscreened. All electrons are taken to have one mean free path λ, which isn't calculated. Correlations that make electrons heavier are left out.", "These are the figures of the magnetic order that is given, and can change much with that order.", "The remaining notes are on the crystal's structure and ground state.", "r²SCAN can give a metal moments that are too large, or that the real one lacks, and can choose the wrong order."], "structure": {"cell": {"a": 8.414, "c": 5.102}, "sites": [["Mn", "3a", 0, 0, 0], ["Rh", "9d", 0.5, 0, 0.5], ["Zn", "9e", 0.5, 0, 0]], "relaxed_in": "r²SCAN", "starting_structure": "a calculated one from the Alexandria database"}, "values": {"plasma_frequency_eV": 4.31, "rms_fermi_velocity_1e5_m_per_s": 5.46, "resistivity_times_mean_free_path_1e-16_ohm_m2": 15.3, "lowest_plasma_frequency_eV": 3.94, "highest_plasma_frequency_eV": 4.48, "resistivity_times_mean_free_path_along_best_axis_1e-16_ohm_m2": 14.0, "resistivity_times_mean_free_path_along_worst_axis_1e-16_ohm_m2": 18.5, "spin_polarisation_of_current_percent": 23}, "ground_state": {"method": "r²SCAN", "program": "dft", "energy_above_hull_meV_per_atom": 66, "magnetic_order": "ferromagnetic"}, "notes_on_the_results": {"notes": ["The plasma frequency is 4.48 eV in the ab plane and 3.94 along c, with a root mean square of 4.31.", "The resistivity times λ is 14.0 × 10⁻¹⁶ Ω m² in the ab plane and 18.5 along c, with a harmonic mean of 15.3.", "The mean plasma frequency is 3.38 eV for the majority spin and 2.68 eV for the minority spin, which add in squares. In these sums the two spins have 0.24 and 0.11 states per eV and atom, with root-mean-square velocities of 5.17 and 6.04 × 10⁵ m/s. With one relaxation time, the current's spin polarisation is 23%, in favour of the majority spin."]}, "run_times": {"this_property": ["r²SCAN single point with band energies, 5 runs (7 atoms, 864 k-points, spin-polarised): from 7 s (bands at 85 k-points) to 23 s (bands at 580 k-points) on 16 vCPUs, summing to 68 s.", "BoltzTraP2, band interpolation and Boltzmann transport, 3 runs (7 atoms, 12 bands): from 16 s (231 irreducible k-points) to 22 s (580 irreducible k-points) on 4 vCPUs (AMD EPYC), summing to 56 s.", "Together these used 22 vCPU-minutes."]}}